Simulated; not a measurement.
{"material": "amorphous In₂₀Te₈₀", "nominal_atomic_percent": {"In": 20.0, "Te": 80.0}, "how_its_cells_were_made": "A learned potential (a NEP) cooled 6 melts of about 100 atoms (starting temperature 1200 K) at 0.7 K/ps, under 0.3 GPa, and another, PET-MAD, annealed them. VASP, in r²SCAN+rVV10 without spin, then relaxed each glass's atoms and volume at 0 K. The melts were cooled under a load, which was chosen to bring six trial glasses near their measured densities. So fast a quench leaves more disorder than a real glass has, and the composition may really crystallise or unmix.", "cell": "Number 6 of 6. One cell's values scatter about the glass's.", "atoms_in_the_cell": {"In": 20, "Te": 80}, "structure": {"method": "A learned potential's quench, last relaxed in r²SCAN+rVV10 by our DFT code.", "cubic_cell_side_angstrom": 15.432, "positions_angstrom": {"In": [[14.64, 10.26, 4.98], [15.12, 0.78, 8.12], [6.92, 14.1, 0.93], [6.61, 8.53, 13.11], [12.24, 3.27, 1.74], [10.04, 3.96, 8.81], [6.73, 5.57, 0.73], [6.1, 2.96, 7.36], [5.59, 10.24, 1.02], [7.34, 7.21, 8.24], [4.82, 14.81, 6.45], [12.66, 2.54, 5.89], [3.23, 7.48, 10.42], [3.93, 2.26, 0.87], [8.69, 2.08, 14.71], [5.1, 6.9, 4.2], [3.1, 10.49, 12.81], [0.13, 12.75, 11.96], [15.19, 0.71, 2.02], [10.76, 6.42, 14.3]], "Te": [[5.8, 10.84, 5.75], [6.53, 4.42, 4.89], [7.86, 11.64, 2.41], [11.71, 5.13, 6.72], [8.51, 3.65, 1.65], [1.74, 6.65, 12.67], [11.83, 12.14, 7.2], [3.87, 15.35, 3.51], [8.88, 9.57, 7.53], [3.28, 5.64, 8.25], [7.95, 6.13, 13.67], [7.6, 10.99, 14.07], [4.35, 12.85, 0.24], [6.92, 0.44, 3.15], [13.23, 14.28, 12.92], [15.29, 10.95, 2.31], [4.98, 4.44, 12.78], [3.54, 2.74, 3.6], [13.8, 6.82, 1.45], [13.14, 9.44, 0.96], [5.86, 0.98, 14.81], [7.36, 14.31, 5.38], [9.62, 10.37, 0.5], [0.99, 11.52, 14.31], [14.98, 3.56, 2.41], [5.92, 14.57, 9.27], [14.1, 13.0, 5.8], [8.78, 13.97, 12.36], [3.41, 12.17, 6.67], [0.84, 4.21, 11.82], [4.95, 12.63, 12.99], [7.03, 7.83, 2.34], [8.53, 13.61, 8.99], [8.63, 1.85, 7.65], [11.01, 5.86, 1.68], [12.51, 8.55, 5.42], [1.45, 8.28, 2.3], [5.83, 8.69, 10.46], [4.15, 8.52, 14.53], [0.05, 2.65, 6.05], [1.02, 9.0, 6.73], [1.44, 1.17, 15.12], [8.64, 5.97, 5.86], [2.25, 12.24, 3.66], [9.45, 14.65, 15.03], [13.71, 7.08, 10.15], [11.03, 9.0, 13.31], [3.62, 1.68, 7.43], [12.23, 0.75, 8.1], [0.52, 13.49, 8.04], [12.34, 2.77, 10.11], [13.4, 13.06, 15.41], [0.55, 6.36, 6.22], [10.21, 0.75, 11.42], [12.61, 15.03, 1.78], [12.37, 4.54, 12.97], [0.06, 1.05, 10.89], [4.24, 12.2, 9.51], [2.06, 10.08, 10.22], [2.79, 5.78, 3.07], [11.64, 12.5, 11.37], [5.82, 4.95, 9.33], [11.27, 8.08, 8.99], [9.52, 6.34, 10.28], [3.2, 2.62, 11.87], [1.09, 14.97, 4.23], [14.23, 5.13, 8.26], [13.91, 10.93, 10.55], [10.48, 9.61, 3.98], [3.67, 9.71, 3.25], [8.75, 11.03, 9.9], [11.05, 1.79, 3.79], [4.03, 4.99, 0.02], [2.01, 14.42, 10.6], [11.87, 2.29, 14.54], [4.92, 8.3, 6.69], [13.81, 9.81, 13.56], [8.31, 2.63, 11.96], [0.21, 3.68, 14.94], [10.3, 12.26, 4.98]]}}, "density": {"method": "The volume that VASP's r²SCAN+rVV10 gave after the learned potential's quench.", "known_error": "It was about 4% under the measured density in 32 chalcogenide glasses and films.", "g_per_cm3": 5.65}, "thermal_conductivity": {"method": "Calculated by the harmonic theory of Allen and Feldman, in r²SCAN+rVV10 without spin, by our plane-wave PAW DFT code. That relaxed the cell's atoms again at its volume, to 0.003 eV/Å, and found its force constants by perturbation theory, at 300 eV and Γ. They were interpolated to 4×4×4 wavevectors. The long-ranged forces of the Born charges are left out in this cell, and the levels there are smeared by 0.05 eV. A mode's diffusivity sums its couplings to the others by the heat flux, and we gave that sum's delta function a Gaussian's standard deviation of 0.27 meV, which is four spacings of the lower half of the modes. The modes have Bose–Einstein statistics, and the structure is frozen at every temperature. Anharmonicity, the long free paths of sound waves, any electrons' heat and a film's interfaces are left out.", "known_error": "It usually reads low, and it failed its check on changes. For about 35 chalcogenide glasses and films at room temperature, it gave a median of about 0.75 of the measured value, and 0.6 to 1.15 for eight in ten. Most bulk selenides read about 0.7, as did Ge₂Sb₂Te₅, the best-measured film, while one laboratory's films and two Te-rich glasses mostly read high. It followed the changes among bulk Ge–Ga–Se glasses, but among like tellurides it did worse than assuming none. Other temperatures are unchecked, and many such glasses soften or crystallise below 600 K.", "at_300_k_w_per_m_k": 0.118, "along_x_y_and_z_at_300_k_w_per_m_k": [0.118, 0.13, 0.107], "by_temperature_w_per_m_k": {"100 K": 0.112, "150 K": 0.116, "200 K": 0.117, "250 K": 0.118, "300 K": 0.118, "400 K": 0.119, "500 K": 0.119, "600 K": 0.119}, "notes_on_the_results": {"cautions": ["Its response to a field was very uneven, or off by over 10% by the program's estimate, so it was run again without the field."]}}, "run_times": ["r²SCAN+rVV10 relaxation, perturbation theory with a field and Allen–Feldman sums in our DFT code (100 atoms): 3,166 s on 16 vCPUs (AMD EPYC).", "r²SCAN+rVV10 relaxation, perturbation theory and Allen–Feldman sums in our DFT code (100 atoms): 2,896 s on 16 vCPUs (AMD EPYC)."]}